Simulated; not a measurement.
{"formula": "MoOF2", "space_group": "Immm", "property": "magnetic ordering temperature, exchange couplings and magnons", "method": {"name": "r²SCAN linear response, with a classical Monte Carlo", "program": "The DFT code and UppASD 6.0.2"}, "notes": ["These values belong to the calculated collinear order, which may well not be the real one, and another order would have others.", "The spins are turned slightly, with all the electrons free to relax, and the energy is mapped on E = −Σ J e·e over pairs of unit vectors, so a positive J favours parallel spins.", "The response leaves out the U with which the crystal was relaxed.", "The model leaves out anisotropy, which can hold a collinear order against a small gain.", "The Curie–Weiss temperature is much rougher than an ordering temperature, and can have the wrong sign where couplings compete.", "A coupling's neighbours are the number of such pairs that an atom of its first site has, on average.", "The remaining notes are on the crystal's structure and ground state.", "r²SCAN+U+rVV10 can choose the wrong magnetic order, or give one to a crystal that really has none."], "caution": "Some of these results are doubtful; see the notes after them.", "structure": {"cell": {"a": 3.274, "b": 3.778, "c": 8.376}, "sites": [["Mo", "2a", 0, 0, 0], ["O", "2d", 0.5, 0, 0.5], ["F", "4j", 0.5, 0, 0.1511]], "relaxed_in": "r²SCAN+U+rVV10 (U = 2.7 eV on Mo)", "starting_structure": "a calculated one from the Open Quantum Materials Database"}, "values": {"neel_temperature_K": null, "mean_field_temperature_K": null, "curie_weiss_temperature_K": 630, "model_keeps_the_order": false, "magnon_bandwidth_meV": null, "mean_spins_with_what_they_induce_μB": {"Mo": 1.99}, "chief_couplings": [{"pair": "Mo–Mo", "distance_Å": 3.27, "neighbours": 2, "spins": "parallel", "J_meV": 2.4}, {"pair": "Mo–Mo", "distance_Å": 3.78, "neighbours": 2, "spins": "parallel", "J_meV": 127.8}, {"pair": "Mo–Mo", "distance_Å": 5.0, "neighbours": 4, "spins": "parallel", "J_meV": -3.7}, {"pair": "Mo–Mo", "distance_Å": 7.56, "neighbours": 2, "spins": "parallel", "J_meV": -38.4}, {"pair": "Mo–Mo", "distance_Å": 7.56, "neighbours": 4, "spins": "parallel", "J_meV": 0.2}, {"pair": "Mo–Mo", "distance_Å": 11.33, "neighbours": 2, "spins": "parallel", "J_meV": -13.7}, {"pair": "Mo–Mo", "distance_Å": 15.11, "neighbours": 2, "spins": "parallel", "J_meV": 5.5}, {"pair": "Mo–Mo", "distance_Å": 15.11, "neighbours": 8, "spins": "opposed", "J_meV": 0.0}]}, "ground_state": {"method": "r²SCAN+U+rVV10", "program": "dft", "energy_above_hull_meV_per_atom": 86, "magnetic_order": "antiferromagnetic", "kind_of_order_is_decided_in_this_method": false}, "notes_on_the_results": {"notes": ["An oxide or a halide without a gap is often a false metal, whose couplings can be far from the real crystal's.", "In this calculation it is a metal.", "All of one atom's couplings add up to: Mo +168 meV. In such a sum each counts as positive where it favours this order. The model fades them out between 12 and 24 Å, and each sum is of the faded ones, though the chief couplings are given whole. In the model, parallel spins lie 2.6 meV per spin above this order, with the structure held.", "Cooled in UppASD, the model ends in a spiral or canted state, 19 meV per spin below this order. That gain is 18.5% of the cooled state's energy. In that state the Mo–Mo pairs at 3.78 Å that are parallel in this order have a mean cosine of +0.50, and the Mo–Mo pairs at 7.56 Å that are parallel in this order have a mean cosine of +0.17.", "In a classical Monte Carlo (UppASD) the cooled state orders at 125 K, against 797 K in mean field. Since that state isn't the collinear order that was calculated, neither of its temperatures is given as a value. Couplings from small turns may not hold so far from the calculated order, so they suggest only that turning some spins would lower it. Its couplings of over a twentieth of the strongest join the spins only into chains. The Monte Carlo's figure then rests on what little holds the order together, and on the shape of the sample that was simulated, so it isn't given as a value. Whether and where the real crystal orders would also depend on quantum fluctuations and on the anisotropy, which is left out.", "The response is on a k-mesh of 432 points, with a smearing of 0.1 eV.", "A metal's distant couplings converge slowly. In our test on 142 metals of up to 16 atoms, by the force theorem, a k-mesh 1.5 times as fine, with the couplings faded out by 36 Å, changed the mean-field temperature by a median 1%. It changed those stiffnesses and magnon speeds that we would give as values by a median 3%, and one in ten by over 14%, and it reversed the order's stability against small turns in 9 of the metals.", "The remaining notes are on the crystal's structure and ground state.", "The crystal's relaxation began in space group C2/m with 8 atoms in the primitive cell, and ended within 0.03 Å of the higher symmetry of space group Immm.", "The magnetic order is undecided, since the states that were compared may fill their orbitals differently.", "A U works against bonds between atoms of Mo or W, and favours moments in their place. In this crystal, atoms of Mo or W have moments, and their polyhedra share edges or faces. Not all such neighbours really bond. But if these do, their moments, their couplings and the gap may be false, and a form with shorter bonds may be more stable. An oxide may also seem much more stable than it is: of 36 with such moments, the U lowered the energy above the hull in 28, and by over 100 meV per atom in 11.", "The crystal comes out as a metal with its U, which suits insulators: a U favours moments, and an order of charges or orbitals that would open a gap can be missed."]}, "run_times": {"this_property": ["r²SCAN single point (16 atoms, 72 k-points, spin-polarised, light settings): 67 s on 4 vCPUs (AMD EPYC).", "r²SCAN single point with exchange couplings (16 atoms, 432 k-points, spin-polarised): 14 min on 16 vCPUs (Intel Xeon).", "UppASD, classical Heisenberg Monte Carlo temperature scan with the model's ground state (4 spins and 2,204 couplings per cell, supercells of some thousands of spins): 13 min on 2 vCPUs (AMD EPYC).", "Together these used 4.3 vCPU-hours."]}}